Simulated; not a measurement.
{"formula": "Al5C3N", "space_group": "P6_3/mmc", "property": "Seebeck coefficient against doping and temperature", "of": {"carriers": "holes"}, "method": {"name": "Boltzmann equation at a constant relaxation time, on r²SCAN's bands with spin–orbit coupling", "program": "The DFT code and BoltzTraP2 26.3.1", "known_error": "In our only tests with gaps over 1 eV in r²SCAN, on three oxides and TiCoSb, whose gaps reach 2.2 eV, it fell short of all 14 measured coefficients, typically by a third. Our checks add no k-points between the lines that a note describes, so a value can occasionally be off by several times what they show, above all where many bands cross near an edge, as in a supercell."}, "notes": ["Each mass is that of one parabolic band with as many holes and the same conductivity or Seebeck coefficient.", "The values without an axis are for grains of all orientations side by side.", "While one sign of carrier conducts, the coefficient depends on how the relaxation time changes with energy, and not on its length. The second set of values has scattering in proportion to the density of states, which in doped crystals missed measurements by more, nearly always falling short, and sometimes had the wrong sign.", "Doping only moves the Fermi level in the static crystal's bands, which is crude at 10²¹ per cm³. Phonon drag and polarons are left out, and whether the crystal can be so doped or so heated isn't calculated.", "The remaining notes are on the crystal's structure and ground state.", "A measured crystal that otherwise matches it is reported with a distortion to a lower symmetry, which the calculated one lacks.", "The gap in r²SCAN is typically 20 to 30% too narrow, by our tests."], "caution": "Some of these results are doubtful; see the notes after them.", "values": {"net_doping_per_cm3": [1e+18, 1e+19, 1e+20, 1e+21], "seebeck_coefficient_microvolt_per_K": {"300 K": [644, 446, 251, 89], "600 K": [733, 535, 338, 157], "900 K": [785, 587, 390, 200]}, "seebeck_coefficient_with_scattering_by_density_of_states_microvolt_per_K": {"300 K": [603, 405, 215, 56], "600 K": [688, 490, 294, 120], "900 K": [741, 543, 346, 163]}, "seebeck_coefficient_by_axis_microvolt_per_K": {"a": {"300 K": [651, 453, 257, 91], "600 K": [737, 539, 342, 159], "900 K": [787, 589, 391, 200]}, "c": {"300 K": [null, null, null, null], "600 K": [null, null, null, null], "900 K": [null, null, null, null]}}, "conductivity_over_relaxation_time_1e18_per_ohm_m_s": {"300 K": [0.014, 0.14, 1.4, 15], "600 K": [0.015, 0.15, 1.5, 15], "900 K": [0.015, 0.15, 1.5, 15]}, "conductivity_over_relaxation_time_by_axis_1e18_per_ohm_m_s": {"a": {"300 K": [0.018, 0.18, 1.9, 20], "600 K": [0.02, 0.2, 2.0, 21], "900 K": [0.02, 0.2, 2.0, 21]}, "c": {"300 K": [null, null, null, null], "600 K": [null, null, null, null], "900 K": [null, null, null, null]}}, "undoped_seebeck_coefficient_microvolt_per_K": {"900 K": -716}, "undoped_seebeck_coefficient_with_scattering_by_density_of_states_microvolt_per_K": {"900 K": -1018}, "undoped_seebeck_coefficient_by_axis_microvolt_per_K": {"a": {"900 K": -699}, "c": {"900 K": null}}, "undoped_conductivity_over_relaxation_time_1e18_per_ohm_m_s": {"900 K": 0.00017}, "undoped_conductivity_over_relaxation_time_by_axis_1e18_per_ohm_m_s": {"a": {"900 K": 0.00022}, "c": {"900 K": null}}, "undoped_carriers_of_each_sign_per_cm3": {"900 K": 2000000000000000.0}, "fermi_level_below_the_valence_band_top_eV": {"300 K": [-0.12, -0.06, 0.0, 0.12], "600 K": [-0.31, -0.19, -0.06, 0.1], "900 K": [-0.51, -0.33, -0.15, 0.07]}, "conductivity_mass_in_electron_masses": {"300 K": [2.0, 2.0, 2.0, 1.9], "600 K": [1.9, 1.9, 1.9, 1.9], "900 K": [1.9, 1.9, 1.9, 1.9]}, "seebeck_mass_in_electron_masses": {"300 K": [3.2, 3.2, 3.2, 3.1], "600 K": [3.2, 3.2, 3.2, 3.3], "900 K": [3.2, 3.2, 3.2, 3.2]}, "highest_power_factor_over_relaxation_time_1e10_W_per_m_K2_s": {"300 K": 12, "600 K": 37, "900 K": 60}, "doping_at_that_power_factor_per_cm3": {"300 K": 4e+20, "600 K": 1e+21, "900 K": 1e+21}, "seebeck_coefficient_at_that_power_factor_microvolt_per_K": {"300 K": 142, "600 K": 157, "900 K": 200}, "gap_of_these_bands_eV": 1.84}, "structure": {"cell": {"a": 3.328, "c": 20.805}, "sites": [["Al", "2c", "1/3", "2/3", 0.25], ["Al", "4e", 0, 0, 0.1541], ["Al", "4f", "1/3", "2/3", 0.0479], ["C", "2a", 0, 0, 0], ["C", "4f", "1/3", "2/3", 0.1401], ["N", "2b", 0, 0, 0.25]], "relaxed_in": "r²SCAN", "starting_structure": "a calculated one from the Alexandria database"}, "ground_state": {"method": "r²SCAN", "program": "dft", "energy_above_hull_meV_per_atom": 47, "magnetic_order": "none"}, "notes_on_the_results": {"notes": ["The bands have a gap of 1.84 eV, against a gap of 1.84 eV without spin–orbit coupling.", "The sums count the calculated bands' states within 1.2 eV of the band edges, with BoltzTraP2's limit on the Fermi function's argument (fd._FD_XMAX) set to 60. For the second set, our script finds the mean squared velocity at each energy in bins of 0.005 meV, on up to eight randomly shifted k-meshes.", "BoltzTraP2 interpolated the bands from 222 k-points that symmetry leaves distinct, and misses further points near the edges by about 3 meV. The crystal's lattice planes lie up to 20.8 Å apart, so each k-point near a band edge was put on a line of 16 across the zone, at right angles to those planes. As a check, the sums were repeated with lines of half as many, and with a Fourier series that is smoother from one line to the next, each time with other random shifts. That changes the given tables of Seebeck coefficients and conductivities by 4% or less, with a coefficient's size taken as at least 86 μV/K and at most 500. Any that it changes by over 5%, or doesn't give, is null, as is an axis's coefficient wherever its conductivity is. So is any mass or power factor that rests on one, or itself changes by over 10%, or whose best doping isn't settled.", "The undoped values hang on the gap, and the coefficient above all on the assumption that electrons and holes have the same relaxation time. At 900 K they hold only for a perfect crystal, since a real one's defects can outnumber so few carriers. At 300 and 600 K so few carriers cross the gap that they aren't given.", "The highest power factor is sought among the dopings of 10¹⁷ to 10²¹ per cm³ that give the coefficient the carriers' own sign, and leave the Fermi level within 0.5 eV of the gap. At 600 and 900 K it is still rising at one of those limits."]}, "run_times": {"this_property": ["r²SCAN+SOC single point with band energies, 3 runs (18 atoms, 98 k-points): from 10 s (bands at 32 k-points) to 19 s (bands at 57 k-points) on 16 vCPUs (Intel Xeon), summing to 42 s.", "r²SCAN+SOC single point with band energies (18 atoms, 98 k-points, bands at 150 k-points): 23 s on 16 vCPUs (Intel Xeon).", "BoltzTraP2, band interpolation and Boltzmann transport, 3 runs (18 atoms, 16 bands): from 32 s (126 irreducible k-points) to 56 s (222 irreducible k-points) on 4 vCPUs (AMD EPYC), summing to 2.2 min.", "Together these used 26 vCPU-minutes."]}}